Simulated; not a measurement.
{"material": "amorphous SiO₂/largely crystalline HfO₂ with an oxide layer of 50% Eu and 50% La", "family": "dipole layers between amorphous silica and largely crystalline hafnia", "design": {"dopant": "La", "codopant": "Eu", "share": 50}, "added_cations_1e14_per_cm2": {"Eu": 3.63, "La": 3.63}, "method": "Learned potentials made this structure. NEP89 quenched the two films, and PET-MAD relaxed them, and then, with every mass set to 25 u, melted the middle of the stack at 5000 K, held it at 3200 K for 4.5 ps, cooled it to 1400 K in 9 ps and then to 100 K, and relaxed it. r²SCAN in VASP at 420 eV (PAW, Γ point, dipole correction) then relaxed it for up to 12 steps, towards 0.12 eV/Å. Atoms tagged 0 stayed where the potentials put them, and those tagged 2 moved as one body. A threshold shift is the vacuum step of a blank, which is the same stack with a layer of HfO₂, less this stack's. The learned potential is poor for open 4f shells, so it melted Y in place of Eu, and only the DFT relaxation tells the two apart. There Eu is trivalent, with its 4f electrons held in the core, so their levels are left out of the gap. Our DFT code has no PAW file of Eu, Gd or Yb with 4f in the core, so VASP calculated these cells. The undoped ones are our DFT code's.", "check_against_measurements": "This method missed its check: for six elements, differences between mean shifts were 0.32 V off, where 0.25 was allowed and predicting no change gives 0.44. That supports a large change's direction, and not its size. The other quantities are unchecked. No measured shift was compared for Eu.", "limits": "There is no silicon channel, gate metal or fixed charge, and the layer was put at the interface by hand. The potentials have no explicit long-range electrostatics. PET-MAD's energies favour large dipoles more than r²SCAN's do, so it probably exaggerates differences between layers. The slab's free faces can set its gap. The melt's height is fixed by an assumed volume for each oxide, which the added thickness mostly repeats.", "note": "This is one small glass. Its step scatters from glass to glass by 0.6 to 1.2 V, depending on the layer, so only the mean of many is a prediction. A state's shares are of its weight inside VASP's PAW spheres, and another division would give other shares.", "zero_of_the_shifts": "The blank only adds HfO₂ to HfO₂, which should shift nothing, yet its vacuum step lies 0.26 ± 0.05 V from that of the stack with no layer, for an unknown cause. So the zero of these shifts is unsure by about that much, and those from the blank were mostly more negative than the measured ones.", "threshold_shift_of_all_cells_V": {"mean": -0.536, "standard_error": 0.068, "cells": 127, "mean_from_the_stack_with_no_layer": -0.275}, "r2SCAN": {"vacuum_step_hafnia_less_silica_eV": -1.252, "slab_gap_eV": 3.909, "highest_filled_state_shares": {"O": 0.82, "Si": 0.0, "Hf": 0.04, "Eu": 0.07, "La": 0.06}, "lowest_empty_state_shares": {"O": 0.14, "Si": 0.0, "Hf": 0.86, "Eu": 0.0, "La": 0.0}, "threshold_shift_V": -0.423, "largest_force_left_eV_per_angstrom": 0.119, "dopants": {"Eu": {"effective_coordination_number": 5.29, "oxygen_bond_angstrom": 2.305, "share_of_its_oxygens_on_Si": 0.55, "share_of_its_oxygens_on_Hf": 0.4}, "La": {"effective_coordination_number": 4.9, "oxygen_bond_angstrom": 2.425, "share_of_its_oxygens_on_Si": 0.41, "share_of_its_oxygens_on_Hf": 0.5}}, "Si_O_Si_bridges": 39, "oxygens_on_one_Si": 18, "O_O_bonds": 0}, "structure_from_the_learned_potentials": {"cell_angstrom": [10.5, 10.5, 30.0], "elements": "O O O Si O O O Si Si Si O O O O Si O O O O O O O O O O Si Si O O O Si Si O Si O O Si O O O Si Si Si O Si O O Si O O O O O O O O Si O Si O O Si Si O Si O Si Si O Si O O O Hf O O Hf O O Hf O O O Hf O O Hf Hf Hf O O Hf Hf O O O Hf Hf O O O O O O O Hf O Hf Hf Hf O O O O O O O Hf O O Hf O O Hf O Hf O O O Hf Hf O Hf O O O O O O O O Hf Hf O Eu O Eu O Eu La O O O Eu La O La O La O O O O O", "tags": "10011101101011011000001010011010111000100000101001110010001011000011011122122111111212222111221121222212211112121222111122112111111121211222212111111111111111111111", "positions_angstrom": [[1.225, 9.321, 16.697], [8.244, 7.063, 5.414], [1.873, 1.411, 7.233], [2.16, 4.492, 10.99], [3.629, 8.308, 15.185], [2.258, 6.039, 10.391], [1.326, 9.439, 7.502], [6.156, 2.618, 11.629], [10.312, 2.93, 9.771], [7.905, 9.722, 8.709], [6.264, 3.851, 12.644], [9.821, 8.393, 6.692], [7.503, 8.246, 15.115], [1.3, 3.515, 10.015], [4.308, 3.884, 6.622], [0.662, 9.198, 11.769], [4.912, 1.65, 11.878], [9.495, 9.501, 9.039], [7.973, 9.884, 5.498], [5.726, 4.216, 5.899], [7.394, 2.097, 5.766], [3.8, 10.243, 7.727], [9.274, 0.214, 12.856], [7.485, 3.846, 7.815], [7.375, 5.831, 9.634], [7.238, 3.66, 6.202], [0.405, 1.994, 6.982], [2.11, 3.332, 15.263], [7.394, 1.543, 11.76], [1.698, 5.361, 7.969], [1.438, 1.973, 19.457], [2.68, 9.256, 8.35], [1.776, 4.297, 12.518], [2.115, 9.934, 11.545], [9.899, 1.914, 10.948], [7.784, 0.582, 7.828], [1.443, 4.853, 6.438], [3.001, 4.612, 5.928], [7.249, 6.107, 13.375], [8.394, 4.509, 5.424], [8.338, 4.94, 8.673], [3.43, 1.327, 7.622], [1.965, 6.646, 8.908], [0.536, 7.417, 8.965], [0.888, 10.11, 15.33], [4.382, 4.26, 8.226], [9.31, 4.188, 9.733], [0.031, 8.687, 8.094], [7.431, 8.528, 7.67], [2.526, 9.633, 9.962], [6.243, 8.184, 12.597], [10.219, 7.805, 18.826], [0.649, 3.451, 6.345], [0.347, 5.81, 5.635], [6.962, 9.737, 10.004], [4.195, 2.248, 6.535], [9.213, 5.822, 5.95], [9.158, 5.789, 7.577], [7.479, 7.712, 13.592], [9.852, 1.128, 6.102], [3.251, 9.083, 12.495], [9.992, 9.253, 12.886], [8.248, 0.815, 6.274], [3.086, 7.684, 8.289], [8.273, 8.459, 6.255], [10.147, 2.132, 8.377], [3.572, 9.487, 14.096], [4.464, 3.3, 9.524], [3.798, 1.894, 9.094], [8.98, 1.664, 12.239], [2.194, 0.935, 12.058], [5.993, 3.215, 10.106], [9.222, 0.998, 22.311], [5.299, 9.835, 23.011], [7.187, 5.266, 16.452], [4.025, 2.692, 24.209], [5.498, 6.155, 22.699], [4.862, 7.788, 18.221], [9.556, 7.92, 21.859], [4.053, 4.29, 20.118], [7.359, 1.36, 16.47], [1.977, 6.73, 20.96], [7.732, 5.34, 19.349], [2.918, 7.718, 23.955], [8.53, 2.399, 18.921], [1.13, 4.368, 22.516], [5.392, 2.622, 22.669], [7.852, 0.955, 23.847], [0.461, 6.364, 22.499], [4.695, 9.429, 20.632], [0.412, 2.565, 20.573], [8.246, 0.432, 19.844], [2.678, 4.371, 23.818], [3.479, 9.672, 24.404], [8.978, 3.735, 21.971], [5.278, 4.044, 18.42], [0.06, 2.566, 22.776], [4.38, 0.712, 19.838], [6.098, 8.103, 23.5], [6.947, 5.943, 24.196], [3.885, 4.275, 22.173], [6.413, 4.341, 22.292], [4.406, 5.898, 16.556], [8.812, 9.476, 23.809], [1.224, 8.313, 23.046], [1.084, 6.279, 19.162], [4.293, 1.103, 17.855], [3.203, 7.447, 16.94], [9.199, 4.062, 19.913], [8.073, 7.577, 23.37], [2.586, 3.1, 19.136], [9.221, 2.625, 24.328], [6.405, 0.664, 19.032], [1.547, 2.701, 24.381], [1.649, 6.126, 24.26], [1.202, 0.709, 22.84], [10.246, 10.186, 20.329], [8.42, 7.284, 20.061], [2.312, 8.298, 18.826], [5.04, 6.076, 20.504], [10.31, 9.805, 22.247], [3.952, 7.745, 22.297], [7.291, 6.818, 21.691], [5.821, 2.261, 17.422], [6.236, 0.012, 24.586], [6.1, 5.949, 17.921], [7.698, 9.147, 20.342], [10.049, 5.853, 20.638], [4.877, 2.947, 15.844], [3.78, 7.651, 20.192], [9.323, 1.78, 16.983], [9.338, 3.467, 16.026], [7.984, 4.269, 23.694], [1.546, 6.307, 16.952], [6.516, 0.894, 22.282], [2.252, 0.552, 19.777], [10.48, 4.707, 18.46], [6.746, 2.708, 24.177], [9.377, 6.001, 23.706], [3.902, 0.896, 22.333], [4.103, 5.983, 24.218], [0.709, 9.677, 18.623], [2.778, 1.091, 23.979], [4.969, 2.495, 20.564], [5.83, 10.121, 11.784], [8.991, 10.284, 18.049], [3.15, 4.143, 16.927], [10.442, 0.878, 15.542], [0.334, 3.9, 14.207], [6.831, 9.412, 17.053], [3.066, 5.66, 18.909], [2.347, 0.005, 14.651], [8.833, 8.151, 12.746], [7.635, 4.276, 14.527], [6.097, 5.965, 11.359], [9.578, 5.566, 14.568], [3.465, 2.119, 13.769], [3.749, 4.058, 10.781], [9.427, 6.226, 16.639], [4.845, 10.458, 13.998], [7.561, 7.48, 18.074], [9.07, 2.882, 13.272], [0.604, 1.405, 18.162], [0.177, 9.033, 14.345]]}, "structure_after_r2SCAN": {"cell_angstrom": [10.5, 10.5, 30.0], "elements": "O O O Si O O O Si Si Si O O O O Si O O O O O O O O O O Si Si O O O Si Si O Si O O Si O O O Si Si Si O Si O O Si O O O O O O O O Si O Si O O Si Si O Si O Si Si O Si O O O Hf O O Hf O O Hf O O O Hf O O Hf Hf Hf O O Hf Hf O O O Hf Hf O O O O O O O Hf O Hf Hf Hf O O O O O O O Hf O O Hf O O Hf O Hf O O O Hf Hf O Hf O O O O O O O O Hf Hf O Eu O Eu O Eu La O O O Eu La O La O La O O O O O", "tags": "10011101101011011000001010011010111000100000101001110010001011000011011122122111111212222111221121222212211112121222111122112111111121211222212111111111111111111111", "positions_angstrom": [[1.398, 9.277, 16.527], [8.244, 7.063, 5.414], [1.873, 1.411, 7.233], [2.187, 4.48, 10.974], [3.844, 8.222, 15.022], [2.267, 6.025, 10.382], [1.326, 9.439, 7.502], [6.162, 2.481, 11.516], [10.322, 2.93, 9.77], [7.905, 9.722, 8.709], [6.155, 3.624, 12.646], [9.821, 8.393, 6.692], [7.706, 8.067, 15.006], [1.315, 3.511, 10.0], [4.308, 3.884, 6.622], [0.81, 9.1, 11.7], [4.909, 1.502, 11.647], [9.495, 9.501, 9.039], [7.973, 9.884, 5.498], [5.726, 4.216, 5.899], [7.394, 2.097, 5.766], [3.8, 10.243, 7.727], [9.221, -0.035, 12.617], [7.485, 3.846, 7.815], [7.365, 5.828, 9.608], [7.238, 3.66, 6.202], [0.405, 1.994, 6.982], [2.37, 3.19, 15.134], [7.412, 1.447, 11.622], [1.698, 5.361, 7.969], [1.824, 1.795, 19.274], [2.68, 9.256, 8.35], [1.85, 4.256, 12.502], [2.202, 9.949, 11.516], [9.937, 1.913, 10.956], [7.784, 0.582, 7.828], [1.443, 4.853, 6.438], [3.001, 4.612, 5.928], [7.392, 5.873, 13.312], [8.394, 4.509, 5.424], [8.338, 4.94, 8.673], [3.43, 1.327, 7.622], [1.965, 6.646, 8.908], [0.536, 7.417, 8.965], [1.074, 10.1, 15.179], [4.382, 4.26, 8.226], [9.315, 4.187, 9.734], [0.031, 8.687, 8.094], [7.431, 8.528, 7.67], [2.59, 9.672, 9.939], [6.432, 7.972, 12.542], [10.56, 7.642, 18.662], [0.649, 3.451, 6.345], [0.347, 5.81, 5.635], [6.961, 9.684, 9.973], [4.195, 2.248, 6.535], [9.213, 5.822, 5.95], [9.158, 5.789, 7.577], [7.684, 7.474, 13.508], [9.852, 1.128, 6.102], [3.439, 9.141, 12.402], [10.098, 9.098, 12.767], [8.248, 0.815, 6.274], [3.086, 7.684, 8.289], [8.273, 8.459, 6.255], [10.147, 2.132, 8.377], [3.766, 9.472, 14.03], [4.481, 3.288, 9.507], [3.798, 1.894, 9.094], [8.967, 1.482, 12.159], [2.182, 0.938, 12.067], [6.024, 3.211, 10.054], [9.632, 0.822, 22.105], [5.708, 9.659, 22.806], [7.408, 5.19, 16.373], [4.434, 2.516, 24.003], [5.907, 5.98, 22.493], [5.166, 7.689, 18.055], [9.971, 7.743, 21.673], [4.441, 4.112, 19.938], [7.664, 1.237, 16.358], [2.346, 6.619, 20.778], [8.211, 5.177, 19.118], [3.328, 7.542, 23.75], [8.906, 2.216, 18.866], [1.54, 4.192, 22.31], [5.801, 2.446, 22.463], [8.261, 0.78, 23.641], [0.87, 6.189, 22.293], [5.059, 9.26, 20.448], [0.823, 2.383, 20.412], [8.581, 0.274, 19.774], [3.087, 4.195, 23.612], [3.888, 9.497, 24.198], [9.391, 3.56, 21.782], [5.633, 3.914, 18.264], [0.469, 2.391, 22.57], [4.758, 0.538, 19.671], [6.507, 7.928, 23.295], [7.356, 5.767, 23.99], [4.294, 4.1, 21.967], [6.822, 4.165, 22.086], [4.721, 5.809, 16.424], [9.222, 9.301, 23.603], [1.633, 8.137, 22.84], [1.45, 6.147, 18.991], [4.665, 0.925, 17.66], [3.525, 7.338, 16.773], [9.629, 3.904, 19.752], [8.482, 7.401, 23.164], [2.983, 2.924, 18.979], [9.63, 2.45, 24.122], [6.758, 0.487, 18.918], [1.956, 2.525, 24.175], [2.058, 5.951, 24.054], [1.612, 0.534, 22.634], [10.622, 10.036, 20.145], [8.815, 7.126, 19.9], [2.647, 8.152, 18.628], [5.446, 5.923, 20.266], [10.719, 9.63, 22.041], [4.361, 7.57, 22.091], [7.708, 6.604, 21.506], [6.13, 2.138, 17.267], [6.645, -0.163, 24.381], [6.376, 5.865, 17.852], [8.109, 8.99, 20.306], [10.452, 5.688, 20.46], [5.31, 2.904, 15.66], [4.138, 7.489, 20.008], [9.61, 1.628, 16.938], [9.527, 3.382, 16.126], [8.394, 4.093, 23.488], [1.921, 6.158, 16.814], [6.925, 0.718, 22.076], [2.64, 0.378, 19.575], [10.976, 4.484, 18.332], [7.155, 2.532, 23.971], [9.786, 5.826, 23.5], [4.311, 0.72, 22.127], [4.512, 5.808, 24.012], [1.046, 9.507, 18.458], [3.187, 0.916, 23.774], [5.355, 2.324, 20.377], [5.827, 9.939, 11.747], [9.296, 10.159, 17.934], [3.384, 4.058, 16.815], [10.7, 0.935, 15.351], [0.422, 3.538, 14.134], [7.162, 9.285, 16.935], [3.43, 5.522, 18.803], [2.555, -0.03, 14.562], [9.059, 7.873, 12.677], [7.604, 4.001, 14.524], [6.122, 5.804, 11.373], [9.719, 5.288, 14.46], [3.701, 2.117, 13.64], [3.781, 4.048, 10.766], [9.674, 5.883, 16.546], [5.057, 10.426, 13.964], [7.838, 7.362, 18.022], [9.022, 2.564, 13.333], [0.955, 1.26, 17.994], [0.296, 9.048, 14.23]]}, "run_times": ["melt and quench of 2 cells with the learned potential PET-MAD, 64 runs (164 atoms): 2,066 to 4,894 s each on 4 vCPUs (AMD EPYC, Intel Xeon).", "r²SCAN relaxation in VASP, 127 runs (164 atoms): 2,316 to 6,812 s each on 16 vCPUs (AMD EPYC, Intel Xeon).", "HSE06 single point in VASP, 4 runs (164 atoms): 1,960 to 2,099 s each on 16 vCPUs (AMD EPYC)."]}